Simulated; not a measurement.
{"formula": "CsPuNbO6", "space_group": "Imma", "property": "refractive index and optical absorption", "method": {"name": "r²SCAN by independent particles, moved to HSE06's gap, without excitons, local fields, phonons or spin–orbit coupling", "program": "dft", "known_error": "We have no test on magnets, and in our tests on 54 other crystals with direct gaps over 1.2 eV, it missed the refractive index measured below the gap by 3% on average."}, "notes": ["Spin–orbit coupling, which is left out, splits a partly filled f shell, and may change the gap and this spectrum markedly.", "The onsets share the error of HSE06's gap. We have no test on such magnets, and in our tests on four magnetic dioxides of actinides HSE06 missed the measured gap by 0.3 eV on average.", "The remaining notes are on the crystal's structure and ground state.", "A partly filled 5f shell has several states in r²SCAN, and a calculation can end in one that is up to 0.1 eV per atom above the lowest, with another gap and another ranking of the magnetic orders.", "r²SCAN puts the filled 5f levels of plutonium too high and the empty ones too low, so the real gap may be much wider than r²SCAN's, as it was by 1.5 to 2 eV in our tests of three dioxides.", "The ground state's band edges weren't searched for again with spin–orbit coupling, so its gap with that may be too wide. The ground state's two gaps alone don't show whether spin–orbit coupling has inverted the bands.", "r²SCAN can choose the wrong magnetic order, or give one to a crystal that really has none."], "caution": "Some of these results are doubtful; see the notes after them.", "values": {"refractive_index_at_long_wavelengths": 2.2, "electronic_permittivity": 4.85, "refractive_index_at_589_nm": 2.38, "refractive_index_at_589_nm_by_polarisation": {"along a": 2.36, "along b": 2.47, "along c": 2.3}, "birefringence_at_long_wavelengths": 0.039, "birefringence_at_589_nm": 0.169, "abbe_number": null, "onset_of_direct_absorption_at_1_per_μm_eV": 2.28, "onset_above_band_gap_eV": 0.18, "onset_of_direct_absorption_at_10_per_μm_eV": 3.25, "direct_absorption_at_589_nm_per_μm": 0, "efficiency_of_an_ideal_solar_cell_0.5_μm_thick_by_direct_absorption_percent": 15.3}, "structure": {"cell": {"a": 7.425, "b": 7.815, "c": 10.711}, "sites": [["Cs", "4e", 0, 0.25, 0.6156], ["Pu", "4a", 0, 0, 0], ["Nb", "4c", 0.25, 0.25, 0.25], ["O", "4e", 0, 0.25, 0.3063], ["O", "4e", 0, 0.25, 0.929], ["O", "16j", 0.1927, 0.0685, 0.1254]], "relaxed_in": "r²SCAN", "starting_structure": "a calculated one from the Alexandria database"}, "ground_state": {"method": "r²SCAN", "program": "dft", "energy_above_hull_meV_per_atom": 66, "magnetic_order": "antiferromagnetic", "kind_of_order_is_decided_in_this_method": false}, "notes_on_the_results": {"notes": ["Every transition is moved up by 1.59 eV, which makes the least direct gap 2.11 eV, as in HSE06. That is also its band gap, to within 0.02 eV.", "The transition across r²SCAN's least direct gap is forbidden or nearly so: its Kane energy 2|p|²/m is under 0.01 eV. No transition at that point up to 3.0 eV higher has a mean Kane energy of 1 eV.", "Some polarisation reaches 1 per μm at 2.25 eV, and each has done so by 2.79 eV. But they don't all reach it at once until 2.96 eV. By axis, it is first reached at 2.78 eV along a, 2.25 eV along b and 2.67 eV along c.", "Up to 9 eV, the mean ε₂, smoothed by 0.1 eV, has peaks of 0.80 at 2.6 eV, 4.7 at 4.7 eV, 4.9 at 5.8 eV and 5.9 at 6.6 eV.", "The mean index rises by 0.1128 from 656 to 486 nm, for an Abbe number of 12.2, which doesn't count, since the crystal absorbs at or near those wavelengths.", "Sunlight (AM1.5G) offers 12.7 mA/cm² above the band gap of 2.09 eV, of which a film 500 nm thick on a mirror, with no reflection at its front, absorbs 9.3. With only the radiative loss of a perfect absorber with that gap, a film's efficiency would be 15.3%. That is as uncertain as the absorption near the edge.", "The shift exceeds the gap that it corrects, so the strength of the absorption near the edge is uncertain. Where that absorption is strong, the index is uncertain too, even at long wavelengths. In a magnet one shift for all transitions is crude, and those within an ion's own shell, which colour many such crystals, are missing. With Pu, spin–orbit coupling could lower the edge by anything from almost nothing to about 1.2 eV, and no value from this spectrum is corrected for that. If p, d or f levels of Pu form a band edge, spin–orbit coupling mixes them, which can brighten a weak or forbidden transition, though not one that parity forbids, and can shrink the spread between polarisations. r²SCAN misplaces the f levels of Pu, so the transitions from or to them are unreliable.", "The remaining notes are on the crystal's structure and ground state.", "The ground state's moments on plutonium are the spins alone, without the orbital moments that spin–orbit coupling brings. The real moments on plutonium, and their order, may be quite different, or they may vanish.", "The magnetic order is undecided, since the lowest states are too close to rank with confidence.", "The gap depends on the order: in r²SCAN and on the same k-points, another state, with a net moment of 2.0 μB per formula unit, has a gap that is 0.22 eV narrower."]}, "run_times": {"this_property": ["HSE06 single point with band energies, 2 runs (36 atoms, 18 k-points, bands at 6 k-points, spin-polarised): 6.5 to 24 min each on 32 vCPUs (AMD EPYC).", "PBEsol+U single point, 2 runs (36 atoms, 4 k-points, spin-polarised): 37 to 49 s each on 4 vCPUs (Intel Xeon).", "PBEsol+U search for the lowest filling of the orbitals (36 atoms, 4 k-points, spin-polarised, light settings): 9.4 min on 4 vCPUs (Intel Xeon).", "r²SCAN single point with independent-particle optics, 2 runs (36 atoms, 64 k-points, spin-polarised): 1.9 min (1 k-point for the optics, 116 empty bands) and 44 min (192 empty bands, k·p interpolation between the k-points) on 16 vCPUs.", "Together these used 29 vCPU-hours."]}}